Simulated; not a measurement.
{"formula": "ScAlO3", "space_group": "Pnma", "property": "elastic stiffness", "method": {"name": "r²SCAN, from the stresses under strains of about 1% with the atoms relaxed, at 0 K", "program": "dft", "known_error": "In our tests of r²SCAN on semiconductors and insulators without moments, the bulk modulus was typically 6% from the measured one (167 crystals), and the shear modulus 4%, mostly too high (57)."}, "notes": ["The constants are the independent ones, in Voigt's notation, with x along a and y in the plane of a and b.", "The first three moduli are a polycrystal's, as Hill's means of Reuss's and Voigt's bounds, and they give the sound speeds and the Debye temperature. The hydrostatic bulk modulus is a single crystal's, in the limit of zero pressure. The minimum conductivity is Cahill's estimate of what vibrations alone would carry in the same solid fully disordered, at high temperature, and isn't the crystal's.", "An elastically stable crystal can still have unstable vibrations.", "The remaining notes are on the crystal's structure and ground state.", "The gap in r²SCAN is typically 20 to 30% too narrow, by our tests."], "structure": {"cell": {"a": 5.223, "b": 7.211, "c": 4.928}, "sites": [["Sc", "4c", 0.0695, 0.25, 0.4783], ["Al", "4a", 0, 0, 0], ["O", "4c", 0.4555, 0.25, 0.6208], ["O", "8d", 0.1948, 0.5617, 0.6916]], "relaxed_in": "r²SCAN", "starting_structure": "a measured one from the Crystallography Open Database"}, "values": {"bulk_modulus_GPa": 229, "shear_modulus_GPa": 132, "young_modulus_GPa": 331, "poisson_ratio": 0.26, "elastically_stable": true, "elastic_constants_GPa": {"C11": 460, "C12": 159, "C13": 140, "C22": 324, "C23": 140, "C33": 414, "C44": 127, "C55": 120, "C66": 168}, "density_g_per_cm3": 4.29, "hydrostatic_bulk_modulus_GPa": 226, "bulk_modulus_bounds_GPa": [226, 231], "shear_modulus_bounds_GPa": [129, 134], "universal_anisotropy_index": 0.18, "bulk_over_shear_modulus": 1.74, "young_moduli_along_x_y_z_GPa": [368, 247, 340], "linear_compressibilities_along_x_y_z_per_TPa": [1.07, 1.95, 1.39], "longitudinal_sound_speed_km_per_s": 9.7, "transverse_sound_speed_km_per_s": 5.54, "mean_sound_speed_km_per_s": 6.15, "debye_temperature_K": 872, "minimum_lattice_thermal_conductivity_W_per_m_K": 2.6}, "measured": ["The measured bulk modulus is 218 GPa, from the unit cell's compression (quoted by Ardit, Journal of Physics and Chemistry of Solids, 2015).", "Crystals usually soften as they warm, so a modulus that is measured at room temperature tends to lie below the true one at 0 K.", "Measured: bulk modulus 218 GPa (orthorhombic perovskite, 298 K).", "Measured: bulk modulus 232 GPa (orthorhombic perovskite, 298 K).", "Measured: density 4.28 g/cm³ (perovskite).", "Measured: longitudinal speed of sound 9.25 km/s (polycrystal, bulk density 4.15 g/cm3).", "Measured: longitudinal speed of sound 10.08 km/s (perovskite, isotropic aggregate value).", "Measured: shear modulus 140 GPa (perovskite, isotropic aggregate value).", "Measured: transverse speed of sound 5.72 km/s (perovskite, isotropic aggregate).", "Measured: transverse speed of sound 4.86 km/s (polycrystal, bulk density 4.15 g/cm3)."], "ground_state": {"method": "r²SCAN", "program": "dft", "energy_above_hull_meV_per_atom": 14, "magnetic_order": "none"}, "run_times": {"this_property": ["r²SCAN relaxation in a fixed cell for the elastic constants, 7 runs (20 atoms, 96 k-points): from 5 s (1 step) to 21 s (5 steps) on 16 vCPUs, summing to 1.7 min."]}}